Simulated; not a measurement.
{"material": "amorphous SiO₂/largely crystalline HfO₂ with an oxide layer of 50% Be and 50% In", "family": "dipole layers between amorphous silica and largely crystalline hafnia", "design": {"dopant": "Be", "codopant": "In", "share": 50}, "added_cations_1e14_per_cm2": {"Be": 3.63, "In": 3.63}, "method": "Learned potentials made this structure. NEP89 quenched the two films, and PET-MAD relaxed them, and then, with every mass set to 25 u, melted the middle of the stack at 5000 K, held it at 3200 K for 4.5 ps, cooled it to 1400 K in 9 ps and then to 100 K, and relaxed it. r²SCAN at 500 eV (PAW, Γ point, dipole correction) then relaxed it for up to 12 steps, towards 0.12 eV/Å. Atoms tagged 0 stayed where the potentials put them, and those tagged 2 moved as one body. The undoped stacks' and crystalline oxides' values were calculated beforehand in the DFT code, with the same PAW files. A threshold shift is the vacuum step of a blank, which is the same stack with a layer of HfO₂, less this stack's.", "check_against_measurements": "This method missed its check: for six elements, differences between mean shifts were 0.32 V off, where 0.25 was allowed and predicting no change gives 0.44. That supports a large change's direction, and not its size. The other quantities are unchecked. No measured shift was compared for Be. No measured shift was compared for In.", "limits": "There is no silicon channel, gate metal or fixed charge, and the layer was put at the interface by hand. The potentials have no explicit long-range electrostatics. PET-MAD's energies favour large dipoles more than r²SCAN's do, so it probably exaggerates differences between layers. The slab's free faces can set its gap. The melt's height is fixed by an assumed volume for each oxide, which the added thickness mostly repeats.", "note": "This is one small glass. Its step scatters from glass to glass by 0.6 to 1.2 V, depending on the layer, so only the mean of many is a prediction. A state's shares are as the DFT code divides it among the atoms, and another division would give other shares.", "zero_of_the_shifts": "The blank only adds HfO₂ to HfO₂, which should shift nothing, yet its vacuum step lies 0.26 ± 0.05 V from that of the stack with no layer, for an unknown cause. So the zero of these shifts is unsure by about that much, and those from the blank were mostly more negative than the measured ones. This layer's mean shift is negative from the blank and positive from the stack with no layer, so the calculation doesn't show which way it moves a threshold.", "threshold_shift_of_all_cells_V": {"mean": -0.078, "standard_error": 0.077, "cells": 125, "mean_from_the_stack_with_no_layer": 0.182}, "r2SCAN": {"vacuum_step_hafnia_less_silica_eV": -1.436, "slab_gap_eV": 3.31, "highest_filled_state_shares": {"Si": 0.0, "O": 0.95, "Hf": 0.04, "Be": 0.0, "In": 0.0}, "lowest_empty_state_shares": {"Si": 0.02, "O": 0.53, "Hf": 0.07, "Be": 0.02, "In": 0.37}, "threshold_shift_V": 0.584, "largest_force_left_eV_per_angstrom": 0.167, "dopants": {"Be": {"effective_coordination_number": 2.88, "oxygen_bond_angstrom": 1.536, "share_of_its_oxygens_on_Si": 0.25, "share_of_its_oxygens_on_Hf": 0.67}, "In": {"effective_coordination_number": 4.42, "oxygen_bond_angstrom": 2.136, "share_of_its_oxygens_on_Si": 0.44, "share_of_its_oxygens_on_Hf": 0.69}}, "Si_O_Si_bridges": 43, "oxygens_on_one_Si": 10, "O_O_bonds": 0}, "structure_from_the_learned_potentials": {"cell_angstrom": [10.5, 10.5, 28.0], "elements": "Si O Si O O O O O O Si O O O O Si Si O Si O Si O O O O Si O Si Si O O Si O O Si Si Si O O O Si O Si O O O Si Si Si Si O O O O O O O O O O O Si Si O O Si O O Si O O O O O O O Hf Hf O O Hf O O O Hf O O Hf O Hf O O Hf O Hf O O Hf Hf O O Hf O O Hf O O O O Hf Hf Hf O O O O O Hf O Hf O O O O O O O O Hf Hf O O O Hf Hf Hf O O O O O O Hf Hf O O O Be Be Be O O In O O In O O O In In O Be", "tags": "000101000011010100011110011110011111011001010010000110010001110111100011112121111121212121212111112212112121222211122122222112111221221212221222111111111111111111", "positions_angstrom": [[9.522, 5.212, 6.282], [1.116, 10.161, 7.493], [8.882, 2.516, 6.276], [1.196, 10.371, 11.541], [2.77, 6.05, 5.45], [4.08, 3.385, 15.916], [8.828, 3.955, 5.499], [6.67, 3.954, 8.848], [2.35, 8.626, 5.568], [1.227, 9.735, 5.903], [6.459, 9.032, 17.059], [9.546, 5.003, 12.843], [7.623, 1.512, 6.008], [4.391, 8.089, 10.14], [9.323, 7.994, 6.222], [3.419, 4.419, 9.004], [2.025, 3.406, 5.188], [4.542, 7.228, 8.733], [2.175, 1.933, 7.238], [2.653, 0.412, 10.986], [10.252, 9.498, 9.65], [0.814, 1.884, 9.394], [10.057, 9.626, 17.668], [5.944, 7.46, 7.914], [6.15, 8.318, 6.534], [3.967, 10.211, 11.63], [9.183, 5.765, 14.314], [7.789, 8.109, 11.151], [2.76, 0.212, 9.371], [8.635, 5.38, 7.65], [1.447, 2.0, 5.781], [9.62, 10.391, 14.217], [6.176, 2.063, 10.763], [8.061, 0.284, 14.03], [8.432, 4.961, 11.548], [1.445, 2.868, 10.564], [1.71, 0.561, 5.06], [4.278, 3.091, 9.288], [6.374, 8.719, 11.624], [3.375, 7.465, 6.018], [9.518, 6.581, 5.44], [6.754, 2.349, 12.258], [7.717, 8.217, 6.114], [4.336, 5.718, 9.304], [3.365, 7.484, 7.644], [2.111, 4.739, 6.164], [0.074, 9.21, 11.224], [8.258, 4.146, 8.625], [6.875, 0.624, 7.175], [3.033, 4.495, 7.459], [9.944, 7.774, 7.728], [7.747, 1.095, 12.615], [0.357, 3.254, 11.631], [5.924, 9.937, 6.627], [8.842, 2.826, 7.873], [7.969, 8.266, 9.544], [4.935, 7.755, 5.563], [0.576, 4.932, 6.662], [10.242, 9.147, 5.534], [8.985, 9.038, 11.803], [9.043, 9.073, 8.644], [5.805, 2.645, 9.301], [5.98, 1.523, 8.167], [7.897, 6.499, 11.474], [4.742, 8.751, 11.612], [8.921, 4.496, 10.081], [7.077, 9.557, 14.39], [1.67, 0.915, 8.39], [10.326, 1.927, 5.904], [8.086, 10.448, 8.02], [2.097, 4.223, 9.919], [4.311, 8.212, 13.113], [7.425, 3.847, 12.126], [0.106, 6.465, 14.656], [1.458, 4.642, 22.935], [1.458, 10.08, 17.039], [8.463, 6.086, 21.405], [1.075, 8.417, 15.81], [1.374, 1.154, 19.305], [10.21, 7.834, 18.838], [10.16, 6.552, 17.276], [8.124, 6.972, 14.252], [6.706, 2.251, 20.929], [10.286, 2.422, 18.765], [1.451, 2.198, 22.873], [8.302, 3.623, 19.028], [3.207, 3.494, 22.512], [1.432, 6.35, 19.339], [6.708, 3.501, 22.516], [9.995, 3.724, 17.253], [4.961, 9.892, 22.932], [3.136, 2.341, 18.898], [10.205, 7.494, 20.914], [3.276, 7.631, 18.674], [4.895, 0.498, 15.461], [8.378, 8.881, 19.185], [6.691, 7.791, 15.43], [4.955, 10.353, 17.594], [6.711, 10.221, 21.119], [8.464, 9.898, 22.93], [6.519, 2.675, 18.808], [3.211, 4.965, 21.12], [6.373, 1.385, 17.311], [6.741, 7.768, 18.75], [10.208, 10.22, 21.108], [2.078, 0.173, 14.957], [3.206, 2.244, 20.924], [8.476, 6.331, 19.265], [4.961, 0.835, 21.41], [10.211, 8.747, 22.498], [1.459, 0.832, 21.397], [10.2, 2.248, 20.918], [7.335, 6.703, 17.039], [5.128, 6.58, 15.662], [8.695, 1.061, 19.114], [8.459, 2.206, 22.881], [4.961, 6.083, 21.408], [3.49, 8.966, 16.851], [3.212, 8.746, 22.502], [6.721, 7.499, 20.923], [3.215, 7.492, 20.919], [3.213, 10.217, 21.111], [4.955, 4.644, 22.94], [0.542, 1.506, 16.771], [6.62, 3.977, 16.99], [1.46, 7.45, 22.867], [3.129, 1.037, 17.362], [8.516, 5.066, 17.569], [4.835, 5.164, 17.059], [8.471, 7.455, 22.88], [6.71, 4.971, 21.126], [1.629, 8.788, 18.694], [8.459, 0.839, 21.403], [1.46, 6.078, 21.401], [5.83, 2.251, 15.485], [4.954, 2.201, 22.886], [4.713, 3.647, 18.706], [4.966, 7.451, 22.878], [8.46, 4.649, 22.937], [10.21, 4.965, 21.116], [4.929, 1.106, 19.322], [6.716, 8.748, 22.508], [10.206, 3.495, 22.508], [1.462, 9.892, 22.922], [2.633, 1.996, 11.314], [0.707, 7.996, 12.092], [0.436, 7.025, 16.054], [1.87, 5.205, 18.403], [8.905, 10.164, 18.522], [5.133, 6.32, 18.877], [0.77, 3.207, 14.345], [2.328, 2.199, 15.464], [5.732, 2.485, 13.502], [8.696, 4.626, 15.328], [0.117, 8.628, 13.969], [7.886, 1.599, 15.099], [4.904, 8.864, 19.054], [1.662, 3.703, 18.684], [3.706, 9.446, 14.64], [9.651, 2.608, 15.513], [2.952, 5.874, 17.477], [0.26, 3.778, 12.987]]}, "structure_after_r2SCAN": {"cell_angstrom": [10.5, 10.5, 28.0], "elements": "Si O Si O O O O O O Si O O O O Si Si O Si O Si O O O O Si O Si Si O O Si O O Si Si Si O O O Si O Si O O O Si Si Si Si O O O O O O O O O O O Si Si O O Si O O Si O O O O O O O Hf Hf O O Hf O O O Hf O O Hf O Hf O O Hf O Hf O O Hf Hf O O Hf O O Hf O O O O Hf Hf Hf O O O O O Hf O Hf O O O O O O O O Hf Hf O O O Hf Hf Hf O O O O O O Hf Hf O O O Be Be Be O O In O O In O O O In In O Be", "tags": "000101000011010100011110011110011111011001010010000110010001110111100011112121111121212121212111112212112121222211122122222112111221221212221222111111111111111111", "positions_angstrom": [[9.522, 5.212, 6.282], [1.116, 10.161, 7.493], [8.882, 2.516, 6.276], [1.193, 10.381, 11.504], [2.77, 6.05, 5.45], [3.978, 3.426, 15.71], [8.828, 3.955, 5.499], [6.67, 3.954, 8.848], [2.35, 8.626, 5.568], [1.227, 9.735, 5.903], [6.287, 9.042, 16.816], [9.554, 5.053, 12.732], [7.623, 1.512, 6.008], [4.366, 8.119, 10.104], [9.323, 7.994, 6.222], [3.407, 4.433, 9.004], [2.025, 3.406, 5.188], [4.542, 7.228, 8.733], [2.175, 1.933, 7.238], [2.642, 0.432, 10.974], [10.244, 9.517, 9.626], [0.805, 1.882, 9.372], [9.903, 9.624, 17.437], [5.944, 7.46, 7.914], [6.15, 8.318, 6.534], [3.948, 10.228, 11.63], [9.298, 5.783, 14.232], [7.769, 8.151, 11.104], [2.778, 0.235, 9.362], [8.635, 5.38, 7.65], [1.447, 2.0, 5.781], [9.577, 10.483, 14.122], [6.156, 2.067, 10.706], [8.02, 0.348, 13.909], [8.4, 5.016, 11.502], [1.427, 2.874, 10.536], [1.71, 0.561, 5.06], [4.256, 3.098, 9.26], [6.357, 8.77, 11.546], [3.375, 7.465, 6.018], [9.518, 6.581, 5.44], [6.735, 2.404, 12.17], [7.717, 8.217, 6.114], [4.334, 5.724, 9.314], [3.365, 7.484, 7.644], [2.111, 4.739, 6.164], [0.059, 9.237, 11.2], [8.258, 4.146, 8.625], [6.875, 0.624, 7.175], [3.033, 4.495, 7.459], [9.944, 7.774, 7.728], [7.755, 1.177, 12.505], [0.301, 3.236, 11.562], [5.924, 9.937, 6.627], [8.842, 2.826, 7.873], [7.972, 8.255, 9.503], [4.935, 7.755, 5.563], [0.576, 4.932, 6.662], [10.242, 9.147, 5.534], [8.948, 9.098, 11.756], [9.044, 9.079, 8.626], [5.782, 2.66, 9.266], [5.98, 1.523, 8.167], [7.84, 6.546, 11.469], [4.73, 8.772, 11.568], [8.921, 4.538, 10.058], [7.059, 9.593, 14.216], [1.67, 0.915, 8.39], [10.326, 1.927, 5.904], [8.086, 10.448, 8.02], [2.086, 4.237, 9.916], [4.328, 8.199, 13.054], [7.384, 3.909, 12.066], [0.29, 6.247, 14.574], [1.333, 4.68, 22.713], [1.296, 10.102, 16.819], [8.338, 6.125, 21.183], [0.96, 8.412, 15.624], [1.262, 1.198, 19.095], [10.081, 7.857, 18.613], [10.122, 6.543, 17.096], [8.441, 7.181, 14.198], [6.581, 2.29, 20.707], [10.163, 2.439, 18.541], [1.327, 2.237, 22.65], [8.181, 3.651, 18.82], [3.082, 3.533, 22.289], [1.333, 6.387, 19.124], [6.583, 3.54, 22.293], [9.89, 3.766, 17.045], [4.836, 9.931, 22.709], [3.005, 2.388, 18.684], [10.08, 7.532, 20.692], [3.15, 7.674, 18.453], [4.771, 0.532, 15.254], [8.229, 8.921, 18.971], [6.677, 7.83, 15.243], [4.819, 10.392, 17.388], [6.586, 10.26, 20.896], [8.339, 9.937, 22.707], [6.393, 2.722, 18.601], [3.086, 5.004, 20.897], [6.254, 1.406, 17.129], [6.624, 7.809, 18.534], [10.083, 10.259, 20.886], [1.96, 0.205, 14.784], [3.081, 2.282, 20.701], [8.359, 6.359, 19.058], [4.836, 0.874, 21.187], [10.086, 8.786, 22.275], [1.334, 0.871, 21.174], [10.075, 2.286, 20.696], [7.375, 6.824, 16.826], [5.153, 6.561, 15.454], [8.58, 1.083, 18.892], [8.334, 2.244, 22.659], [4.836, 6.122, 21.186], [3.362, 8.991, 16.658], [3.088, 8.785, 22.279], [6.596, 7.538, 20.701], [3.09, 7.531, 20.697], [3.088, 10.256, 20.889], [4.83, 4.683, 22.717], [0.391, 1.52, 16.621], [6.5, 4.04, 16.797], [1.336, 7.489, 22.645], [3.0, 1.083, 17.144], [8.403, 5.092, 17.363], [4.672, 5.176, 16.814], [8.346, 7.494, 22.658], [6.585, 5.01, 20.904], [1.499, 8.827, 18.483], [8.334, 0.878, 21.181], [1.335, 6.117, 21.179], [5.722, 2.276, 15.316], [4.829, 2.24, 22.663], [4.58, 3.689, 18.478], [4.841, 7.49, 22.656], [8.335, 4.688, 22.714], [10.085, 5.004, 20.893], [4.79, 1.15, 19.105], [6.591, 8.787, 22.285], [10.082, 3.534, 22.285], [1.337, 9.931, 22.7], [2.614, 2.015, 11.303], [0.631, 8.009, 12.073], [0.522, 6.949, 15.912], [1.715, 5.261, 18.139], [8.772, 10.186, 18.302], [5.011, 6.364, 18.6], [0.711, 3.235, 14.224], [2.257, 2.208, 15.268], [5.662, 2.524, 13.358], [8.569, 4.687, 15.135], [-0.214, 8.551, 13.902], [7.779, 1.642, 14.981], [4.785, 8.907, 18.854], [1.558, 3.755, 18.435], [3.55, 9.446, 14.478], [9.568, 2.62, 15.328], [2.796, 5.943, 17.205], [0.236, 3.829, 12.885]]}, "run_times": ["melt and quench of 2 cells with the learned potential PET-MAD, 64 runs (162 atoms): 2,107 to 5,176 s each on 4 vCPUs (AMD EPYC, Intel Xeon).", "r²SCAN relaxation, 128 runs (162 atoms): 114 to 849 s each on 16 vCPUs (AMD EPYC, Intel Xeon).", "HSE06 single point, 4 runs (162 atoms): 663 to 802 s each on 16 vCPUs (Intel Xeon)."]}